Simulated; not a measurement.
{"formula": "CuNi5Se8", "space_group": "F-43m", "property": "magnetocrystalline anisotropy and orbital moments", "method": {"name": "r²SCAN with spin–orbit coupling, by second variation with a local stand-in for r²SCAN's exchange–correlation kernel in the spins' response", "program": "dft", "known_error": "We haven't tested its orbital moments against measurements."}, "notes": ["Orbital moments are means over a site's atoms, within atomic spheres, in second variation, and positive where parallel to the atom's spin.", "The finest k-mesh has 216 points, with 142 empty bands and a smearing of 0.1 eV.", "The remaining notes are on the crystal's structure and ground state.", "Without a U, r²SCAN can turn an insulating sulfide or selenide with moments into a metal, as r²SCAN did GaV₄S₈ in our tests, though most such metals had no gap in HSE06 either.", "r²SCAN can give a metal moments that are too large, or that the real one lacks, and can choose the wrong order."], "structure": {"cell": {"a": 10.019}, "sites": [["Cu", "4a", 0, 0, 0], ["Ni", "4c", 0.25, 0.25, 0.25], ["Ni", "16e", 0.625, 0.625, 0.625], ["Se", "16e", 0.3836, 0.3836, 0.3836], ["Se", "16e", 0.8646, 0.8646, 0.8646]], "relaxed_in": "r²SCAN", "starting_structure": "a calculated one from the Open Quantum Materials Database"}, "values": {"anisotropy_constant_MJ_per_m3": null, "spin_magnetisation_T": 0.07, "orbital_moments_μB": {"spins along a": {"Cu": 0.002, "Ni1": 0.051, "Ni2": 0.032}}}, "ground_state": {"method": "r²SCAN", "program": "dft", "energy_above_hull_meV_per_atom": 4, "magnetic_order": "ferrimagnetic"}, "notes_on_the_results": {"notes": ["In the calculated order, spins are parallel out to 3.54 Å, and opposed in all of the Ni1–Ni2 pairs at 4.15 Å. An element's sites are numbered as they come in the structure. The real crystal's pattern can be another.", "Spin–orbit coupling is added to the collinear state by second variation. In r²SCAN the spin moments within atomic spheres are Cu −0.03, Ni1 −0.58, Ni2 0.57 μB.", "The crystal and its order are cubic, so to second order in the coupling no direction is favoured. The fourth-order constant that is left isn't calculated. In a metal it is usually some hundredths of a MJ/m³, but can be much more where an atom has a large orbital moment."]}, "run_times": {"this_property": ["r²SCAN single point with force-theorem magnetic anisotropy (14 atoms, 6×6×6 k-mesh, spin-polarised): 60 s on 16 vCPUs (AMD EPYC)."]}}